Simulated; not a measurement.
{"formula": "Bi2FeTiO6", "space_group": "P1", "property": "lattice thermal conductivity", "of": {"temperature_K": 600}, "method": {"name": "the phonons' Boltzmann equation with three-phonon, four-phonon and isotope scattering but none by spins, and wave-like tunnelling between branches, on forces from r²SCAN+U", "program": "The DFT code, phono3py 4.13 and FourPhonon 1.3, with our own scripts for the force constants", "known_error": "In our tests near 300 K, some in PBEsol, crystals that were too anharmonic for this method or had imaginary modes came out at 0.3 to 4 times the measured value."}, "notes": ["The crystal is taken as perfectly ordered, and any mixing of its elements on one kind of site, as in a solid solution, would usually lower the conductivity, and greatly if their masses differ widely.", "The forces are those of the antiferromagnetic state that was calculated, at 0 K. Heat that the spins carry is left out, and so is their scattering of phonons. That scattering would lower the lattice's part, above all where the spins are disordered. In our test at 300 K, MnF₂, MnO and MnTe, and NiO and Fe₂O₃ with a U, came out at 0.7 to 1.4 times their measured conductivities, but Cr₂O₃ at 3.4 times.", "An element's sites are numbered in the order in which the structure lists them.", "Wavevectors q are in the reciprocal axes of the conventional cell.", "The vibrations are calculated without spin–orbit coupling, which can shift them with such heavy atoms.", "The remaining notes are on the crystal's structure and ground state.", "In our tests on oxides, the gap in r²SCAN with a U missed measured ones by 0.5 eV on average, and was about as often too wide as too narrow.", "With spin–orbit coupling a gap in r²SCAN+U is usually too narrow, so it needn't be nearer the real one than the gap without.", "r²SCAN+U can choose the wrong magnetic order, or give one to a crystal that really has none.", "With a U, an order of the d orbitals can distort a crystal far more than it really does."], "caution": "Some of these results are doubtful; see the notes after them.", "values": {"conductivity_W_per_m_K": null}, "structure": {"cell": {"a": 5.575, "b": 5.648, "c": 5.658, "alpha": 92.71, "beta": 118.37, "gamma": 118.22}, "sites": [["Bi", "1a", 0, 0, 0], ["Bi", "1a", 0.0176, 0.5134, 0.508], ["Fe", "1a", 0.4565, 0.2314, 0.674], ["Ti", "1a", 0.4457, 0.7281, 0.164], ["O", "1a", 0.3072, 0.3964, 0.8501], ["O", "1a", 0.3477, 0.4745, 0.3561], ["O", "1a", 0.47, 0.0343, 0.3543], ["O", "1a", 0.4699, 0.9193, 0.8536], ["O", "1a", 0.901, 0.8903, 0.3372], ["O", "1a", 0.9512, 0.5729, 0.8694]], "relaxed_in": "r²SCAN+U (U = 2.5 eV on Fe and 1.4 eV on Ti)", "starting_structure": "a calculated one from the Materials Project"}, "ground_state": {"method": "r²SCAN+U", "program": "dft", "energy_above_hull_meV_per_atom": 39, "magnetic_order": "antiferromagnetic"}, "notes_on_the_results": {"notes": ["The conductivity isn't settled, since at 600 K the calculated widths of its phonons are on average 13.4% of their frequencies, and we trust this perturbation theory only up to 8%. The fitted force constants give no imaginary phonon.", "The solution itself came to 1.52 W/(m K), as a mean over directions. That and the figures below may be far off, and count as no values. In our tests, crystals that were too anharmonic mostly came out at 0.4 to 0.9 times their measured conductivities, but CuI at 4 times. The force constants were fitted to the forces in 142 randomly displaced supercells, with Born charges found by perturbation theory with PBEsol+U, on the crystal as relaxed in that, with a U of 3.5 eV on Fe.", "By direction, the solution came to 1.71 W/(m K) along a, 1.62 along b and 1.51 along c, and its principal values are 1.26, 1.48 and 1.80. The lowest lies 20° from the normal to a and b.", "The heat capacity is 3.03 MJ/(m³ K). In displacements as large as classical thermal motion's, the cubic forces are 23% of the harmonic ones. The strongest bonds set that figure, which says little of a loosely held atom. Over all the modes, most of which carry little heat, the phonons' widths are on average 13.4% of their frequencies. Four-phonon collisions make 27% of the scattering of those that carry the heat.", "Half of the heat is carried by phonons below 40 cm⁻¹, and nine tenths below 256, in a spectrum that reaches 686. Half is carried by free paths of over 7.2 nm, in modes that hold 0.55% of the heat capacity. Half is carried by phonons that are faster than 2.1 km/s, and half by those that live longer than 3.1 ps. These medians follow whichever modes still carry the heat, so more scattering can raise them.", "By frequency, in steps of 50 cm⁻¹ from zero, the shares of the heat are 62, 18, 2, 4, 3, 2, 2, 1 and 2%, with 4% above 450. By branch, counted from the lowest at each wavevector, the first 6 carry 21, 29, 24, 1, 2 and 4%, and the other 24 together 18%.", "These are the 8 modes with the largest shares of the heat on this mesh of 891 wavevectors, each with its number of equivalent wavevectors, its frequency, speed and lifetime, and their joint share: branch 3 at q = (0, 0, 1/9), ×2, 33 cm⁻¹, 4.0 km/s, 11 ps, 3.6%; branch 3 at q = (1/11, 0, −1/9), ×2, 37 cm⁻¹, 4.7 km/s, 6.4 ps, 2.8%; branch 3 at q = (1/11, −1/9, 0), ×2, 35 cm⁻¹, 4.6 km/s, 5.8 ps, 2.4%; branch 3 at q = (1/11, 0, 0), ×2, 34 cm⁻¹, 4.5 km/s, 5.0 ps, 1.9%; branch 3 at q = (0, 1/9, 0), ×2, 38 cm⁻¹, 4.5 km/s, 4.8 ps, 1.9%; branch 2 at q = (1/11, −1/9, 0), ×2, 17 cm⁻¹, 2.5 km/s, 15 ps, 1.8%; branch 2 at q = (−1/11, 1/9, 1/9), ×2, 27 cm⁻¹, 2.5 km/s, 15 ps, 1.7%; branch 3 at q = (0, 1/9, −1/9), ×2, 40 cm⁻¹, 4.3 km/s, 4.8 ps, 1.6%. The modes nearest Γ also stand for the longer waves that the mesh misses, so their shares, and those of the lowest frequencies, depend on the mesh. The four-phonon rates are sampled at random, so the lifetime and share of a mode that is scattered mostly that way can be far off.", "It would be 17% higher without four-phonon scattering, the same with one isotope of each element, and the same by relaxation times, which treat every collision as resisting the flow. Tunnelling between modes gives 57% of it, or 0.86 W/(m K), which is left out of the shares of the heat above. Our own correction for the longest sound waves, which phono3py's mesh samples poorly, gives 7% of the conductivity. In grains of 100 nm, whose walls scatter every phonon, it is 1.44 W/(m K), or 95% as much. That includes 0.86 W/(m K) of tunnelling, which was calculated again with the walls' scattering added to the modes' widths. Of the heat in those grains, tunnelling aside, half is carried below 45 cm⁻¹ and nine tenths below 284, and the lowest three branches carry 71%. With tunnelling, the conductivity within such a grain is 1.62 W/(m K) along a, 1.54 along b and 1.42 along c. Tunnelling isn't calculated again for the mean values without four-phonon scattering and with one isotope of each element, but is held at 0.86 W/(m K).", "By the fitted force constants, the lowest optical mode at Γ is 78 cm⁻¹, with 87% of its kinetic energy on Bi (45% on Bi1 and 42% on Bi2); and the lowest mode of the waves that double the cell, at q = (0, 1/2, 0), is 44 cm⁻¹, with 65% of its kinetic energy on Bi (60% on Bi2) and 23% on O. A mode can be low because its atoms are heavy, so these shares needn't show which atom is held most loosely.", "At 600 K its phonons are strongly damped. Heat then also shifts their frequencies, which is left out, and can change the value by a third or more.", "A separate calculation of its harmonic spectrum, by frozen waves, found no imaginary mode at its own wavevectors.", "The remaining notes are on the crystal's structure and ground state.", "The crystal's relaxation began in space group R3 with 10 atoms in the primitive cell, and didn't keep that symmetry."]}, "run_times": {"this_property": ["Drawing of randomly displaced supercells: 3 s on 4 vCPUs (AMD EPYC).", "r²SCAN+U single point, 146 runs (spin-polarised): from 35 s (60 atoms, 2×2×2 k-mesh) to 5.7 min (60 atoms, 12 k-points) on 16 vCPUs, summing to 4.3 h.", "PBEsol+U single point, 4 runs (20 atoms, spin-polarised): from 11 s (24 k-points, light settings) to 31 s (36 k-points) on 4 vCPUs, summing to 78 s.", "PBEsol+U single point (20 atoms, 150 k-points, spin-polarised): 32 s on 16 vCPUs (AMD EPYC).", "PBEsol+U search for the lowest filling of the orbitals, 2 runs (20 atoms, 12 k-points, spin-polarised, light settings): 13 to 40 s each on 4 vCPUs.", "PBEsol+U relaxation (20 atoms, 36 k-points, spin-polarised, 7 steps): 20 s on 16 vCPUs (AMD EPYC).", "PBEsol+U single point with band energies, 2 runs (20 atoms, 150 k-points, spin-polarised): 42 s (bands at 74 k-points) and 51 s (bands at 146 k-points) on 16 vCPUs (AMD EPYC).", "PBEsol+U DFPT permittivity and Born charges with their ground state (20 atoms, 64 k-points, 672-point k-mesh for the field's response in a reduced basis, spin-polarised): 13 min on 32 vCPUs (Intel Xeon).", "phono3py and FourPhonon, phonon Boltzmann transport with three-phonon scattering and randomly sampled four-phonon processes, after a fit of force constants to given forces (10 atoms, 891 three-phonon q-points): 19 min on 16 vCPUs (AMD EPYC).", "Together these used 81 vCPU-hours."]}}